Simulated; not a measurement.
{"formula": "Mo2BC", "space_group": "Cmcm", "property": "sound speeds, the Debye temperature, and rough estimates of the thermal conductivity", "method": {"name": "Christoffel's equation for sound, starting from the crystal as relaxed in BEEF-vdW", "program": "VASP 6.6.1", "run_in": "BEEF-vdW", "by_quantity": ["Debye temperature, longitudinal speed of sound, transverse speed of sound: BEEF-vdW, from the elastic constants"], "in_general": "The elastic constants, from strained cells in the ground state's own method, give the speeds and the Debye temperature. Cahill's model gives the conductivity of a glass, and Slack's formula a rough one for the crystal, with no scattering calculated and the anharmonicity guessed from Poisson's ratio. In our test on 51 measured crystals, with r²SCAN's elastic constants, Slack's was typically off by a factor of 2.6, either way. The ground state's own program gives the stresses. Our own scripts fit the elastic constants to them, and apply the published formulas."}, "structure": {"cell": {"a": 3.108, "b": 17.489, "c": 3.073}, "sites": [["Mo", "4c", 0, 0.0719, 0.25], ["Mo", "4c", 0, 0.3148, 0.25], ["B", "4c", 0, 0.4717, 0.25], ["C", "4c", 0, 0.1914, 0.25]], "relaxed_in": "BEEF-vdW", "starting_structure": "a calculated one from the Materials Project"}, "values": {"longitudinal_sound_speed_of_a_polycrystal_in_km/s": 8.11, "shear_sound_speed_of_a_polycrystal_in_km/s": 4.67, "Debye_mean_of_the_sound_speeds_in_km/s": 5.17, "highest_sound_speed_in_any_direction_in_km/s": 8.59, "lowest_sound_speed_in_any_direction_in_km/s": 4.36, "acoustic_impedance_of_a_polycrystal_in_MRayl": 69.2, "Debye_temperature_from_the_elastic_constants_in_K": 705, "least_lattice_thermal_conductivity_at_300_K_by_Cahill's_model_in_W/(m_K)": 1.49, "lattice_thermal_conductivity_at_300_K_by_Slack's_formula_in_W/(m_K)": null}, "notes_on_the_results": {"notes": ["Sound, from the elastic constants by VASP's BEEF-vdW: in a polycrystal 8.11 km/s lengthwise and 4.67 in shear, from a bulk modulus of 313 GPa, a shear modulus of 186 GPa and a density of 8.54 g/cm³. Its acoustic impedance is 69.2 MRayl.", "The three waves' speeds in km/s are 7.81, 5.47 and 4.56 along a; 7.99, 4.56 and 4.49 along b; 8.04, 5.47 and 4.49 along c. Over all directions they range from 4.36 to 8.59.", "Debye temperature: 705 K, from a mean speed of 5.17 km/s, which is over the single crystal's directions and weights the slowest waves most.", "Cahill's model gives 1.49 W/(m K) at 300 K for the conductivity that its lattice would have as a glass, which is roughly the least that it could have.", "In BEEF-vdW it is a metal, whose electrons carry and scatter heat, so Slack's estimate is left out."]}, "run_times": {"this_calculation": ["The learned potential PET-OMat, finite-difference Hessian to precondition DFT's relaxation, 6 runs (8 atoms): 7 to 9 s each on 4 vCPUs (AMD EPYC), summing to 48 s.", "VASP, BEEF-vdW relaxation in a fixed cell for the elastic constants, 6 runs (8 atoms, 22×22×22 k-mesh): from 2.5 h (5 steps) to 4.4 h (6 steps) on 16 vCPUs (AMD EPYC), summing to 21 h.", "Together these used 332 vCPU-hours."]}}